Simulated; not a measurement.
{"formula": "Na4Ag2BiP", "space_group": "Amm2", "property": "vacancy", "of": {"defect": "P vacancy", "charge": 0}, "method": {"name": "r²SCAN supercell, relaxed in a fixed cell", "program": "dft", "known_error": "In 25 pure metals the vacancy's energy was 0.3 eV from the measured one on average and up to 1.1 eV off, and five vacancies other than O's in compounds with a gap were 0.2 to 1.1 eV too low; no alloy or metallic compound was checked, and of magnetic compounds only two oxides, whose O vacancies were 0.3 and 0.9 eV too high."}, "notes": ["It is in a supercell of 64 atoms that repeats every 11.8 Å.", "In the compound the chemical potential of P is at most its element's, and wherever it is lower, the vacancy costs less by as much.", "This functional tends to spread electrons that may really be localised, with a distortion and a deep level, and no starting structure was made to localise a single one.", "Only the neutral defect was calculated, though in a crystal with a gap a charged one may cost less.", "The values leave out spin–orbit coupling.", "The remaining notes are on the crystal's structure and ground state.", "With spin–orbit coupling a gap in r²SCAN is usually too narrow, so it needn't be nearer the real one than the gap without."], "caution": "Some of these results are doubtful; see the notes after them.", "values": {"formation_energy_with_its_atom_put_in_its_element_eV": 2.26, "the_same_with_no_atom_moved_eV": 2.6, "element_as": "black P (space group Cmce; measured enthalpies usually start from red P or else from white P, which lies higher)", "change_of_net_moment_muB": null}, "structure": {"cell": {"a": 5.655, "b": 9.04, "c": 7.658}, "sites": [["Na", "4d", 0, 0.171, 0], ["Na", "4e", 0.5, 0.1844, 0.2889], ["Ag", "4c", 0.2517, 0, 0.6805], ["Bi", "2a", 0, 0, 0.3683], ["P", "2b", 0.5, 0, 0.9422]], "relaxed_in": "r²SCAN", "starting_structure": "a calculated one from the Open Quantum Materials Database"}, "ground_state": {"method": "r²SCAN", "program": "dft", "energy_above_hull_meV_per_atom": 18, "magnetic_order": "none"}, "notes_on_the_results": {"notes": ["Relaxing moves the nearest atoms: 2 Ag by 0.13 Å inwards.", "It has no moment in this cell, where both spins share an odd number of electrons equally, though a lone vacancy would have at least one unpaired. The crystal's gap in r²SCAN is 0.90 eV, and the vacancy leaves 1.0 electrons in the conduction band or near it. Electrons or holes crowd the band of so small a cell, and an estimate of that, 0.18 eV, has been taken off the energy. Even so, the vacancy's energy can lie 0.5 eV from a lone one's.", "A learned potential (PET-OMat) gave DFT its first guess. It also pushed the atoms around this vacancy to look for other minima, and the lowest that it reached in that way led DFT to the same energy as another starting structure. From the undistorted crystal, DFT reached the same energy.", "The remaining notes are on the crystal's structure and ground state.", "At its size, the gap in r²SCAN is typically 20 to 40% too narrow, by our tests, and can be under half the real one."]}, "run_times": {"this_property": ["The learned potential PET-OMat, relaxations of a supercell with a vacancy (63 atoms, 1 defect position): 48 s on 16 vCPUs (AMD EPYC).", "r²SCAN relaxation in a fixed cell, 4 runs (9 k-points): from 28 s (64 atoms, 4 steps) to 62 s (63 atoms, 4 steps) on 16 vCPUs (Intel Xeon), summing to 3.2 min.", "r²SCAN single point, 8 runs (63 atoms): from 53 s (9 k-points) to 99 s (32 k-points) on 16 vCPUs (Intel Xeon), summing to 9.8 min.", "r²SCAN single point (8 atoms, 72 k-points): 13 s on 4 vCPUs (Intel Xeon).", "Together these used 3.7 vCPU-hours.", "Its runs, timed or not, include those on the perfect crystal, but not any shared ones behind its element's energy."]}}